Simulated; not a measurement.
{"formula": "NiPSe3", "space_group": "R-3", "property": "orbital make-up of the electronic states", "method": {"name": "r²SCAN+rVV10, with Löwdin's projections of the states", "program": "our DFT code", "known_error": "In our tests on 61 crystals, our DFT code and VASP agreed within 0.05 eV on a centre and 1 point on a share nine times in ten, but another choice of orbitals often changes a share by 10 to 60% of itself, and typically moves a centre by 0.1 eV, or by 0.3 for an early metal's d and 0.7 for a metal's p."}, "notes": ["Our DFT code projects the states on free atoms' orbitals, made orthogonal by Löwdin's method, and our own script averages over energy, so counts and shares are approximate.", "A shell's centre is the mean energy of the middle 80% of its filled states, over all its element's atoms, and its marks are the means around their 10% and 90% points. Its count includes its share of the bonds, so a formally empty shell has one too.", "Energies are from the valence-band top, and states are counted down to −12 eV, or −17 for P 3p and Se 4p. A shell may have gaps between its marks, so its centre is a mean and needn't be a level. Weight in a distant band can pull a mark far out, and the centre too.", "The shares of the highest filled and the lowest empty state are means over any states that are degenerate with them. Those within 0.3 eV can differ, since a flatter band nearby can outweigh that state.", "The rest of the states lies in shells that aren't named, such as most elements' outer s, or in no orbital, as between the atoms. Most metals' empty p shells aren't projected on, so their neighbours' counts and shares take in part of that weight.", "These states are calculated without spin–orbit coupling, which would split Se 4p.", "The remaining notes are on the crystal's structure and ground state.", "Without a U, the gap in r²SCAN+rVV10 of a compound with moments on an open d shell can be several times too narrow.", "r²SCAN+rVV10 can choose the wrong magnetic order, or give one to a crystal that really has none."], "caution": "The crystal's structure or ground state is in some doubt; see the notes after the results.", "structure": {"cell": {"a": 6.137, "c": 19.688}, "sites": [["Ni", "6c", 0, 0, 0.1666], ["P", "6c", 0, 0, 0.4443], ["Se", "18f", 0.0002, 0.3502, 0.4194]], "relaxed_in": "r²SCAN+rVV10", "starting_structure": "a calculated one from the Alexandria database"}, "values": {"filled_shells": {"Ni 3d": {"electrons_per_atom": 8.6, "centre_eV": -2.26, "lower_mark_eV": -4.0, "upper_mark_eV": -1.0}, "P 3p": {"electrons_per_atom": 3.1, "centre_eV": null, "lower_mark_eV": null, "upper_mark_eV": -2.4}, "Se 4p": {"electrons_per_atom": 4.4, "centre_eV": -3.06, "lower_mark_eV": -6.4, "upper_mark_eV": -0.6}}, "shares_within_0.3_eV_of_the_valence_band_top_percent": {"Se 4p": 71, "Ni 3d": 22, "P 3p": 3, "the rest": 4}, "shares_within_0.3_eV_of_the_conduction_band_bottom_percent": {"Ni 3d": 58, "Se 4p": 30, "P 3p": 6, "the rest": 7}, "shares_of_the_highest_filled_state_percent": {"Se 4p": 74, "Ni 3d": 21, "P 3p": 2, "the rest": 4}, "shares_of_the_lowest_empty_state_percent": {"Ni 3d": 61, "Se 4p": 25, "P 3p": 7, "the rest": 7}}, "ground_state": {"method": "r²SCAN+rVV10", "program": "our DFT code", "energy_above_hull_meV_per_atom": 0, "magnetic_order": "antiferromagnetic"}, "notes_on_the_results": {"notes": ["Part of P 3p lies far down, among the s bands, which pull its lower mark down to −13.7 eV, and can pull its centre too, which comes out at −6.73 eV, so neither is given as a value.", "The remaining notes are on the crystal's structure and ground state.", "In its magnetic order, a distortion strains the crystal by up to 0.2%, which is averaged out in the structure that is given."]}, "run_times": {"this_property": ["Our DFT code, r²SCAN+rVV10 single point with density of states (20 atoms, 60 k-points, 540-point k-mesh for the density of states, spin-polarised): 2.9 min on 16 vCPUs (AMD EPYC)."]}}